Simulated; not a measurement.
{"material": "amorphous B₀.₆Si₀.₄O₁.₀₃N₀.₄₄ on 4H-SiC", "family": "amorphous insulators on GaN and silicon carbide", "design": {"channel": "4H-SiC", "host": "B", "guest": "Si", "share": 0.4, "nitrogen": 0.3}, "what": "one periodic stack of amorphous B₀.₆Si₀.₄O₁.₀₃N₀.₄₄ and 4H-SiC(0001), with two interfaces", "formula": "B30C120H24N26O58Si140", "method": "Quenched from the melt with the learned potential PET-MAD, and partly relaxed in r²SCAN with the channel's inner planes held. The barriers use this stack's line-up, HSE06 edges for the channel, and dielectric-dependent PBE0 edges for the vibrating glass. The channel is two mirrored halves, whose backs are capped with hydrogen and face each other across a gap.", "check_against_measurements": {"summary": "Barriers for holes were compared with 18 photoemission values from three groups, mostly of simple oxides on GaN. A change of insulator within one group's values was 0.63 eV off, against 1.03 eV for predicting no change, but among the metal oxides alone it was hardly better than predicting no change. Barriers for electrons failed the same check (1.6 eV off, no better than no change), and oxynitrides, the interface's own dipole and the other properties are unchecked.", "properties": {"barrier for holes": {"bar": "missed, with an error in a change of 0.63 eV, where 0.5 was allowed and predicting no change gives 1.03", "least_change_taken_as_resolved": "0.65 eV"}}, "failed": {"barrier for electrons": "an error in a change of 1.63 eV, against a bar of 0.50 and 1.60 for predicting no change"}}, "known_limit": "Against 12 measured cases on GaN and SiC, ten of this method's conduction edges were within about 0.8 eV, as often high as low. MgO's was about 3 eV too low, and that of an oxide of Al and Ti 1.5 eV too high. So a change in the barrier for electrons between insulators was no better than predicting none.", "caveats": ["By our own rule, a cell is partly crystallised if its cations' strongest Bragg peak is over half a perfect crystal's. Glassy ones have 0.15 to 0.4 of it, and some lie between.", "The hybrid's gaps of these glasses can miss those of real films by about 2 eV either way. Silica's is 9.9 eV against a measured 8.9 (Afanas'ev and Stesmans, 2000), and MgO's barriers on GaN are 2.3 eV for holes and 0.1 for electrons, against a measured 1.2 and 2.8 (Supardan and colleagues, 2019)."], "quench_ps": 13.8, "partly_crystallised": false, "strongest_bragg_peak_of_the_cations": 0.182, "barriers_ev": {"electrons": 4.311, "holes": 0.418}, "r2scan_gap_at_one_k_point_ev": 0.133, "largest_force_left_ev_angstrom": 0.081, "structure_from_learned_potential": {"lattice_angstrom": [[9.228, 5.328, 0.0], [-9.228, 5.328, 0.0], [0.0, 0.0, 46.76]], "sites_fractional": [["Si", 0.0076, 0.5076, 0.5862], ["Si", 0.165, 0.831, 0.5858], ["Si", 0.9951, 0.9987, 0.5863], ["Si", 0.1614, 0.3425, 0.5886], ["Si", 0.344, 0.6741, 0.5855], ["Si", 0.34, 0.1827, 0.5886], ["Si", 0.5082, 0.5032, 0.5843], ["Si", 0.6646, 0.8364, 0.5826], ["Si", 0.4985, 0.0082, 0.5849], ["Si", 0.6712, 0.3356, 0.5849], ["Si", 0.8331, 0.6687, 0.5827], ["Si", 0.8303, 0.1648, 0.5851], ["C", 0.1746, 0.6705, 0.5722], ["C", 0.3294, 0.0064, 0.5743], ["C", 0.1658, 0.1729, 0.5766], ["C", 0.3356, 0.5016, 0.5741], ["C", 0.5015, 0.8415, 0.5718], ["C", 0.5044, 0.3366, 0.5714], ["C", 0.6671, 0.672, 0.571], ["C", 0.8329, 0.001, 0.5714], ["C", 0.6678, 0.1686, 0.5717], ["C", 0.8379, 0.5028, 0.5724], ["C", 0.0015, 0.8366, 0.5725], ["C", 0.9968, 0.3354, 0.5733], ["Si", 0.1683, 0.6672, 0.532], ["Si", 0.3323, 0.0017, 0.5328], ["Si", 0.1669, 0.1682, 0.5334], ["Si", 0.3328, 0.4995, 0.5326], ["Si", 0.4999, 0.8349, 0.5314], ["Si", 0.5004, 0.3332, 0.5317], ["Si", 0.6664, 0.6674, 0.531], ["Si", 0.8332, 1.0, 0.5313], ["Si", 0.6669, 0.167, 0.5316], ["Si", 0.8342, 0.4998, 0.5319], ["Si", 0.0007, 0.8344, 0.5319], ["Si", 0.9994, 0.3338, 0.5324], ["C", 0.1667, 0.5, 0.5189], ["C", 0.3333, 0.8333, 0.5189], ["C", 0.1667, 1.0, 0.5189], ["C", 0.3333, 0.3333, 0.5189], ["C", 0.5, 0.6667, 0.5189], ["C", 0.5, 0.1667, 0.5189], ["C", 0.6667, 0.5, 0.5189], ["C", 0.8333, 0.8333, 0.5189], ["C", 0.6667, 1.0, 0.5189], ["C", 0.8333, 0.3333, 0.5189], ["C", 0.0, 0.6667, 0.5189], ["C", 0.0, 0.1667, 0.5189], ["Si", 0.1667, 0.5, 0.4784], ["Si", 0.3333, 0.8333, 0.4784], ["Si", 0.1667, 1.0, 0.4784], ["Si", 0.3333, 0.3333, 0.4784], ["Si", 0.5, 0.6667, 0.4784], ["Si", 0.5, 0.1667, 0.4784], ["Si", 0.6667, 0.5, 0.4784], ["Si", 0.8333, 0.8333, 0.4784], ["Si", 0.6667, 1.0, 0.4784], ["Si", 0.8333, 0.3333, 0.4784], ["Si", 0.0, 0.6667, 0.4784], ["Si", 0.0, 0.1667, 0.4784], ["C", 0.1667, 0.6667, 0.4649], ["C", 0.3333, 0.0, 0.4649], ["C", 0.1667, 0.1667, 0.4649], ["C", 0.3333, 0.5, 0.4649], ["C", 0.5, 0.8333, 0.4649], ["C", 0.5, 0.3333, 0.4649], ["C", 0.6667, 0.6667, 0.4649], ["C", 0.8333, 0.0, 0.4649], ["C", 0.6667, 0.1667, 0.4649], ["C", 0.8333, 0.5, 0.4649], ["C", 0.0, 0.8333, 0.4649], ["C", 0.0, 0.3333, 0.4649], ["Si", 0.1667, 0.6667, 0.4245], ["Si", 0.3333, 0.0, 0.4245], ["Si", 0.1667, 0.1667, 0.4245], ["Si", 0.3333, 0.5, 0.4245], ["Si", 0.5, 0.8333, 0.4245], ["Si", 0.5, 0.3333, 0.4245], ["Si", 0.6667, 0.6667, 0.4245], ["Si", 0.8333, 0.0, 0.4245], ["Si", 0.6667, 0.1667, 0.4245], ["Si", 0.8333, 0.5, 0.4245], ["Si", 0.0, 0.8333, 0.4245], ["Si", 0.0, 0.3333, 0.4245], ["C", 1.0, 0.5, 0.4112], ["C", 0.1667, 0.8333, 0.4112], ["C", 0.0, 0.0, 0.4112], ["C", 0.1667, 0.3333, 0.4112], ["C", 0.3333, 0.6667, 0.4112], ["C", 0.3333, 0.1667, 0.4112], ["C", 0.5, 0.5, 0.4112], ["C", 0.6667, 0.8333, 0.4112], ["C", 0.5, 1.0, 0.4112], ["C", 0.6667, 0.3333, 0.4112], ["C", 0.8333, 0.6667, 0.4112], ["C", 0.8333, 0.1667, 0.4112], ["Si", 1.0, 0.5, 0.3707], ["Si", 0.1667, 0.8333, 0.3707], ["Si", 0.0, 0.0, 0.3707], ["Si", 0.1667, 0.3333, 0.3707], ["Si", 0.3333, 0.6667, 0.3707], ["Si", 0.3333, 0.1667, 0.3707], ["Si", 0.5, 0.5, 0.3707], ["Si", 0.6667, 0.8333, 0.3707], ["Si", 0.5, 1.0, 0.3707], ["Si", 0.6667, 0.3333, 0.3707], ["Si", 0.8333, 0.6667, 0.3707], ["Si", 0.8333, 0.1667, 0.3707], ["C", 0.1667, 0.6667, 0.3572], ["C", 0.3333, 0.0, 0.3572], ["C", 0.1667, 0.1667, 0.3572], ["C", 0.3333, 0.5, 0.3572], ["C", 0.5, 0.8333, 0.3572], ["C", 0.5, 0.3333, 0.3572], ["C", 0.6667, 0.6667, 0.3572], ["C", 0.8333, 0.0, 0.3572], ["C", 0.6667, 0.1667, 0.3572], ["C", 0.8333, 0.5, 0.3572], ["C", 0.0, 0.8333, 0.3572], ["C", 0.0, 0.3333, 0.3572], ["H", 0.1667, 0.6667, 0.3343], ["H", 0.3333, 0.0, 0.3343], ["H", 0.1667, 0.1667, 0.3343], ["H", 0.3333, 0.5, 0.3343], ["H", 0.5, 0.8333, 0.3343], ["H", 0.5, 0.3333, 0.3343], ["H", 0.6667, 0.6667, 0.3343], ["H", 0.8333, 0.0, 0.3343], ["H", 0.6667, 0.1667, 0.3343], ["H", 0.8333, 0.5, 0.3343], ["H", 0.0, 0.8333, 0.3343], ["H", 0.0, 0.3333, 0.3343], ["Si", 0.0051, 0.5169, 0.0028], ["Si", 0.1723, 0.8373, 0.0005], ["Si", 0.0038, 0.0039, 0.9989], ["Si", 0.1631, 0.3364, 0.9998], ["Si", 0.3316, 0.6711, 0.9987], ["Si", 0.3367, 0.1674, 0.9996], ["Si", 0.5043, 0.5028, 0.0001], ["Si", 0.6677, 0.832, 0.9986], ["Si", 0.5022, 0.0108, 0.9988], ["Si", 0.6824, 0.3422, 0.9991], ["Si", 0.833, 0.6683, 0.0011], ["Si", 0.8336, 0.1668, 0.0022], ["C", 0.1731, 0.6741, 0.0156], ["C", 0.3361, 0.0038, 0.0138], ["C", 0.1699, 0.1713, 0.0123], ["C", 0.334, 0.5022, 0.0114], ["C", 0.5023, 0.8395, 0.0108], ["C", 0.5065, 0.3351, 0.0113], ["C", 0.6668, 0.6693, 0.0149], ["C", 0.8354, 0.0008, 0.0126], ["C", 0.6698, 0.1701, 0.0136], ["C", 0.8348, 0.5056, 0.0152], ["C", 0.0027, 0.8367, 0.0122], ["C", 0.9987, 0.3388, 0.0133], ["Si", 0.1681, 0.6682, 0.0548], ["Si", 0.334, 0.0003, 0.054], ["Si", 0.1673, 0.1674, 0.0535], ["Si", 0.3335, 0.5006, 0.0532], ["Si", 0.5002, 0.8344, 0.0528], ["Si", 0.5017, 0.3337, 0.0532], ["Si", 0.6664, 0.6672, 0.0544], ["Si", 0.8334, 0.9994, 0.0538], ["Si", 0.6669, 0.1671, 0.0541], ["Si", 0.8327, 0.5006, 0.0547], ["Si", 0.0004, 0.834, 0.0535], ["Si", 0.9996, 0.3341, 0.0542], ["C", 0.1667, 0.5, 0.0672], ["C", 0.3333, 0.8333, 0.0672], ["C", 0.1667, 1.0, 0.0672], ["C", 0.3333, 0.3333, 0.0672], ["C", 0.5, 0.6667, 0.0672], ["C", 0.5, 0.1667, 0.0672], ["C", 0.6667, 0.5, 0.0672], ["C", 0.8333, 0.8333, 0.0672], ["C", 0.6667, 1.0, 0.0672], ["C", 0.8333, 0.3333, 0.0672], ["C", 0.0, 0.6667, 0.0672], ["C", 0.0, 0.1667, 0.0672], ["Si", 0.1667, 0.5, 0.1077], ["Si", 0.3333, 0.8333, 0.1077], ["Si", 0.1667, 1.0, 0.1077], ["Si", 0.3333, 0.3333, 0.1077], ["Si", 0.5, 0.6667, 0.1077], ["Si", 0.5, 0.1667, 0.1077], ["Si", 0.6667, 0.5, 0.1077], ["Si", 0.8333, 0.8333, 0.1077], ["Si", 0.6667, 1.0, 0.1077], ["Si", 0.8333, 0.3333, 0.1077], ["Si", 0.0, 0.6667, 0.1077], ["Si", 0.0, 0.1667, 0.1077], ["C", 0.1667, 0.6667, 0.1212], ["C", 0.3333, 0.0, 0.1212], ["C", 0.1667, 0.1667, 0.1212], ["C", 0.3333, 0.5, 0.1212], ["C", 0.5, 0.8333, 0.1212], ["C", 0.5, 0.3333, 0.1212], ["C", 0.6667, 0.6667, 0.1212], ["C", 0.8333, 0.0, 0.1212], ["C", 0.6667, 0.1667, 0.1212], ["C", 0.8333, 0.5, 0.1212], ["C", 0.0, 0.8333, 0.1212], ["C", 0.0, 0.3333, 0.1212], ["Si", 0.1667, 0.6667, 0.1616], ["Si", 0.3333, 0.0, 0.1616], ["Si", 0.1667, 0.1667, 0.1616], ["Si", 0.3333, 0.5, 0.1616], ["Si", 0.5, 0.8333, 0.1616], ["Si", 0.5, 0.3333, 0.1616], ["Si", 0.6667, 0.6667, 0.1616], ["Si", 0.8333, 0.0, 0.1616], ["Si", 0.6667, 0.1667, 0.1616], ["Si", 0.8333, 0.5, 0.1616], ["Si", 0.0, 0.8333, 0.1616], ["Si", 0.0, 0.3333, 0.1616], ["C", 1.0, 0.5, 0.1749], ["C", 0.1667, 0.8333, 0.1749], ["C", 0.0, 0.0, 0.1749], ["C", 0.1667, 0.3333, 0.1749], ["C", 0.3333, 0.6667, 0.1749], ["C", 0.3333, 0.1667, 0.1749], ["C", 0.5, 0.5, 0.1749], ["C", 0.6667, 0.8333, 0.1749], ["C", 0.5, 1.0, 0.1749], ["C", 0.6667, 0.3333, 0.1749], ["C", 0.8333, 0.6667, 0.1749], ["C", 0.8333, 0.1667, 0.1749], ["Si", 1.0, 0.5, 0.2154], ["Si", 0.1667, 0.8333, 0.2154], ["Si", 0.0, 0.0, 0.2154], ["Si", 0.1667, 0.3333, 0.2154], ["Si", 0.3333, 0.6667, 0.2154], ["Si", 0.3333, 0.1667, 0.2154], ["Si", 0.5, 0.5, 0.2154], ["Si", 0.6667, 0.8333, 0.2154], ["Si", 0.5, 1.0, 0.2154], ["Si", 0.6667, 0.3333, 0.2154], ["Si", 0.8333, 0.6667, 0.2154], ["Si", 0.8333, 0.1667, 0.2154], ["C", 0.1667, 0.6667, 0.2289], ["C", 0.3333, 0.0, 0.2289], ["C", 0.1667, 0.1667, 0.2289], ["C", 0.3333, 0.5, 0.2289], ["C", 0.5, 0.8333, 0.2289], ["C", 0.5, 0.3333, 0.2289], ["C", 0.6667, 0.6667, 0.2289], ["C", 0.8333, 0.0, 0.2289], ["C", 0.6667, 0.1667, 0.2289], ["C", 0.8333, 0.5, 0.2289], ["C", 0.0, 0.8333, 0.2289], ["C", 0.0, 0.3333, 0.2289], ["H", 0.1667, 0.6667, 0.2518], ["H", 0.3333, 0.0, 0.2518], ["H", 0.1667, 0.1667, 0.2518], ["H", 0.3333, 0.5, 0.2518], ["H", 0.5, 0.8333, 0.2518], ["H", 0.5, 0.3333, 0.2518], ["H", 0.6667, 0.6667, 0.2518], ["H", 0.8333, 0.0, 0.2518], ["H", 0.6667, 0.1667, 0.2518], ["H", 0.8333, 0.5, 0.2518], ["H", 0.0, 0.8333, 0.2518], ["H", 0.0, 0.3333, 0.2518], ["B", 0.3627, 0.6547, 0.745], ["Si", 0.2707, 0.7941, 0.7742], ["B", 0.6707, 0.6549, 0.9629], ["N", 0.2398, 0.81, 0.8078], ["N", 0.0668, 0.1535, 0.6871], ["O", 0.1186, 0.8398, 0.7072], ["O", 0.3529, 0.1058, 0.7085], ["O", 0.681, 0.6311, 0.8127], ["O", 0.0176, 0.7997, 0.7526], ["O", 0.9431, 0.378, 0.9328], ["N", 0.9981, 0.1634, 0.9177], ["N", 0.5427, 0.5086, 0.6206], ["N", 0.4222, 0.2069, 0.7563], ["B", 0.1189, 0.5225, 0.7438], ["B", 0.3484, 0.1904, 0.7304], ["B", 0.2264, 0.2397, 0.8785], ["Si", 0.6631, 0.643, 0.8472], ["N", 0.1165, 0.641, 0.7592], ["O", 0.0511, 0.4092, 0.6671], ["O", 0.5481, 0.9756, 0.6995], ["Si", 0.3594, 0.5466, 0.8774], ["N", 0.5094, 0.7164, 0.667], ["Si", 0.7317, 0.6033, 0.7825], ["Si", 0.6026, 0.9757, 0.7892], ["B", 0.7124, 0.8586, 0.9345], ["O", 0.7986, 0.6528, 0.9662], ["O", 0.3713, 0.0626, 0.9205], ["O", 0.9471, 0.9928, 0.7764], ["B", 0.3009, 0.399, 0.7457], ["O", 0.8365, 0.8749, 0.9215], ["O", 0.7194, 0.0223, 0.8706], ["O", 0.5218, 0.1579, 0.668], ["O", 0.4224, 0.6318, 0.9079], ["O", 0.6647, 0.3145, 0.6201], ["B", 0.9995, 0.7773, 0.724], ["B", 0.8013, 0.2838, 0.8945], ["Si", 0.4424, 0.8032, 0.6908], ["O", 0.1194, 0.1409, 0.8146], ["O", 0.7501, 0.8128, 0.8546], ["O", 0.5939, 0.593, 0.7119], ["O", 0.4921, 0.5827, 0.8551], ["B", 0.4809, 0.7763, 0.9072], ["N", 0.6174, 0.889, 0.9189], ["O", 0.9153, 0.2776, 0.8819], ["N", 0.8948, 0.0663, 0.8257], ["O", 0.4954, 0.0302, 0.6197], ["B", 0.2311, 0.8139, 0.8349], ["O", 0.8515, 0.9607, 0.7224], ["N", 0.7412, 0.3473, 0.9628], ["O", 0.0084, 0.0182, 0.9641], ["O", 0.3208, 0.9451, 0.757], ["B", 0.0673, 0.6685, 0.6361], ["Si", 0.8921, 0.0745, 0.6961], ["O", 0.1385, 0.7952, 0.6202], ["N", 0.2458, 0.5012, 0.7458], ["N", 0.0336, 0.6875, 0.6655], ["N", 0.3105, 0.8487, 0.6793], ["O", 0.2127, 0.8102, 0.8621], ["O", 0.9742, 0.5804, 0.8684], ["N", 0.5136, 0.0584, 0.9619], ["O", 0.0148, 0.4499, 0.7231], ["N", 0.3853, 0.2286, 0.6257], ["Si", 0.8176, 0.9914, 0.6348], ["O", 0.8159, 0.6551, 0.6172], ["O", 0.8878, 0.6048, 0.7837], ["N", 0.5978, 0.8913, 0.818], ["O", 0.4313, 0.4156, 0.666], ["O", 0.8183, 0.1311, 0.6202], ["Si", 0.7314, 0.945, 0.8406], ["Si", 0.6801, 0.1771, 0.9481], ["Si", 0.9355, 0.3729, 0.6936], ["Si", 0.9952, 0.0055, 0.9295], ["O", 0.7387, 0.5612, 0.8627], ["O", 0.8472, 0.1999, 0.699], ["B", 0.4865, 0.3545, 0.7663], ["Si", 0.9886, 0.2624, 0.9445], ["Si", 0.168, 0.6863, 0.9492], ["O", 0.3015, 0.6682, 0.9644], ["O", 0.7589, 0.3776, 0.8855], ["N", 0.6744, 0.7944, 0.9629], ["B", 0.51, 0.7436, 0.6368], ["O", 0.825, 0.1551, 0.9641], ["N", 0.8566, 0.6783, 0.7122], ["O", 0.7039, 0.1776, 0.9142], ["O", 0.9494, 0.9768, 0.6209], ["O", 0.3898, 0.6945, 0.6205], ["O", 0.1201, 0.9839, 0.9159], ["B", 0.2598, 0.0665, 0.9064], ["N", 0.0353, 0.5287, 0.6231], ["O", 0.6931, 0.9597, 0.7627], ["B", 0.6915, 0.5845, 0.6327], ["Si", 0.8568, 0.5981, 0.6802], ["N", 0.274, 0.2785, 0.7258], ["B", 0.7271, 0.6613, 0.7264], ["B", 0.0739, 0.4315, 0.6386], ["O", 0.1284, 0.3248, 0.9649], ["B", 0.438, 0.0814, 0.7665], ["N", 0.7114, 0.5961, 0.6626], ["B", 0.4427, 0.3794, 0.6382], ["B", 0.9802, 0.0585, 0.8024], ["B", 0.1534, 0.7903, 0.6832], ["B", 0.6177, 0.9446, 0.89], ["O", 0.3046, 0.3799, 0.8857], ["O", 0.6279, 0.4347, 0.7735], ["N", 0.7342, 0.7188, 0.7553], ["N", 0.0075, 0.5583, 0.9673], ["O", 0.5391, 0.5276, 0.9652], ["B", 0.169, 0.2199, 0.7053], ["O", 0.8254, 0.4319, 0.6846], ["O", 0.6546, 0.84, 0.6212], ["Si", 0.1416, 0.6547, 0.8811], ["N", 0.5525, 0.0927, 0.7819], ["Si", 0.4297, 0.0292, 0.6914], ["Si", 0.8049, 0.9061, 0.7556], ["Si", 0.5166, 0.1799, 0.6347], ["B", 0.8924, 0.4373, 0.9539], ["B", 0.9876, 0.2052, 0.8881], ["N", 0.1616, 0.6833, 0.9151], ["O", 0.7989, 0.9759, 0.6681], ["O", 0.415, 0.7026, 0.7181], ["B", 0.8287, 0.5114, 0.8721], ["O", 0.288, 0.1553, 0.8835], ["N", 0.079, 0.1862, 0.8671], ["B", 0.0371, 0.1396, 0.8387], ["O", 0.1409, 0.3669, 0.6232], ["O", 0.335, 0.1464, 0.9646], ["O", 0.4708, 0.8532, 0.8836], ["O", 0.4109, 0.4295, 0.7643], ["O", 0.227, 0.5712, 0.8673], ["Si", 0.557, 0.582, 0.678], ["B", 0.0013, 0.6751, 0.7659], ["O", 0.397, 0.7495, 0.7671], ["O", 0.1897, 0.8365, 0.9657], ["B", 0.3963, 0.0803, 0.9491]]}, "structure_after_r2scan": {"lattice_angstrom": [[9.228, 5.328, 0.0], [-9.228, 5.328, 0.0], [0.0, 0.0, 46.76]], "sites_fractional": [["Si", 0.0047, 0.5023, 0.5865], ["Si", 0.1613, 0.8254, 0.5866], ["Si", 0.9922, 0.9946, 0.5868], ["Si", 0.1588, 0.3376, 0.5886], ["Si", 0.3405, 0.6696, 0.5858], ["Si", 0.3374, 0.1766, 0.5888], ["Si", 0.5049, 0.4982, 0.5848], ["Si", 0.6615, 0.8312, 0.5831], ["Si", 0.4959, 0.0028, 0.5851], ["Si", 0.6678, 0.3302, 0.5857], ["Si", 0.83, 0.6645, 0.5835], ["Si", 0.8274, 0.1595, 0.5857], ["C", 0.1718, 0.6665, 0.5723], ["C", 0.3264, 0.0008, 0.5743], ["C", 0.1635, 0.1685, 0.5766], ["C", 0.333, 0.4979, 0.574], ["C", 0.4992, 0.8371, 0.5718], ["C", 0.5018, 0.3323, 0.5715], ["C", 0.6646, 0.6675, 0.5711], ["C", 0.8301, 0.9966, 0.5714], ["C", 0.6658, 0.1646, 0.5718], ["C", 0.8349, 0.4987, 0.5728], ["C", 0.9988, 0.8326, 0.5728], ["C", 0.994, 0.3305, 0.5732], ["Si", 0.168, 0.6666, 0.5322], ["Si", 0.3315, 0.0005, 0.533], ["Si", 0.1665, 0.1672, 0.5336], ["Si", 0.3325, 0.4989, 0.5328], ["Si", 0.4996, 0.8343, 0.5316], ["Si", 0.5001, 0.3326, 0.5319], ["Si", 0.6661, 0.6667, 0.5313], ["Si", 0.8327, 0.9993, 0.5316], ["Si", 0.6668, 0.1665, 0.5319], ["Si", 0.8336, 0.4989, 0.5322], ["Si", 0.0002, 0.8337, 0.5323], ["Si", 0.9986, 0.3328, 0.5326], ["C", 0.1667, 0.5, 0.5189], ["C", 0.3333, 0.8333, 0.5189], ["C", 0.1667, 1.0, 0.5189], ["C", 0.3333, 0.3333, 0.5189], ["C", 0.5, 0.6667, 0.5189], ["C", 0.5, 0.1667, 0.5189], ["C", 0.6667, 0.5, 0.5189], ["C", 0.8333, 0.8333, 0.5189], ["C", 0.6667, 1.0, 0.5189], ["C", 0.8333, 0.3333, 0.5189], ["C", 0.0, 0.6667, 0.5189], ["C", 0.0, 0.1667, 0.5189], ["Si", 0.1667, 0.5, 0.4784], ["Si", 0.3333, 0.8333, 0.4784], ["Si", 0.1667, 1.0, 0.4784], ["Si", 0.3333, 0.3333, 0.4784], ["Si", 0.5, 0.6667, 0.4784], ["Si", 0.5, 0.1667, 0.4784], ["Si", 0.6667, 0.5, 0.4784], ["Si", 0.8333, 0.8333, 0.4784], ["Si", 0.6667, 1.0, 0.4784], ["Si", 0.8333, 0.3333, 0.4784], ["Si", 0.0, 0.6667, 0.4784], ["Si", 0.0, 0.1667, 0.4784], ["C", 0.1667, 0.6667, 0.4649], ["C", 0.3333, 0.0, 0.4649], ["C", 0.1667, 0.1667, 0.4649], ["C", 0.3333, 0.5, 0.4649], ["C", 0.5, 0.8333, 0.4649], ["C", 0.5, 0.3333, 0.4649], ["C", 0.6667, 0.6667, 0.4649], ["C", 0.8333, 0.0, 0.4649], ["C", 0.6667, 0.1667, 0.4649], ["C", 0.8333, 0.5, 0.4649], ["C", 0.0, 0.8333, 0.4649], ["C", 0.0, 0.3333, 0.4649], ["Si", 0.1667, 0.6667, 0.4245], ["Si", 0.3333, 0.0, 0.4245], ["Si", 0.1667, 0.1667, 0.4245], ["Si", 0.3333, 0.5, 0.4245], ["Si", 0.5, 0.8333, 0.4245], ["Si", 0.5, 0.3333, 0.4245], ["Si", 0.6667, 0.6667, 0.4245], ["Si", 0.8333, 0.0, 0.4245], ["Si", 0.6667, 0.1667, 0.4245], ["Si", 0.8333, 0.5, 0.4245], ["Si", 0.0, 0.8333, 0.4245], ["Si", 0.0, 0.3333, 0.4245], ["C", 1.0, 0.5, 0.4112], ["C", 0.1667, 0.8333, 0.4112], ["C", 0.0, 0.0, 0.4112], ["C", 0.1667, 0.3333, 0.4112], ["C", 0.3333, 0.6667, 0.4112], ["C", 0.3333, 0.1667, 0.4112], ["C", 0.5, 0.5, 0.4112], ["C", 0.6667, 0.8333, 0.4112], ["C", 0.5, 1.0, 0.4112], ["C", 0.6667, 0.3333, 0.4112], ["C", 0.8333, 0.6667, 0.4112], ["C", 0.8333, 0.1667, 0.4112], ["Si", 1.0, 0.5, 0.3707], ["Si", 0.1667, 0.8333, 0.3707], ["Si", 0.0, 0.0, 0.3707], ["Si", 0.1667, 0.3333, 0.3707], ["Si", 0.3333, 0.6667, 0.3707], ["Si", 0.3333, 0.1667, 0.3707], ["Si", 0.5, 0.5, 0.3707], ["Si", 0.6667, 0.8333, 0.3707], ["Si", 0.5, 1.0, 0.3707], ["Si", 0.6667, 0.3333, 0.3707], ["Si", 0.8333, 0.6667, 0.3707], ["Si", 0.8333, 0.1667, 0.3707], ["C", 0.1667, 0.6667, 0.3572], ["C", 0.3333, 0.0, 0.3572], ["C", 0.1667, 0.1667, 0.3572], ["C", 0.3333, 0.5, 0.3572], ["C", 0.5, 0.8333, 0.3572], ["C", 0.5, 0.3333, 0.3572], ["C", 0.6667, 0.6667, 0.3572], ["C", 0.8333, 0.0, 0.3572], ["C", 0.6667, 0.1667, 0.3572], ["C", 0.8333, 0.5, 0.3572], ["C", 0.0, 0.8333, 0.3572], ["C", 0.0, 0.3333, 0.3572], ["H", 0.1667, 0.6667, 0.3343], ["H", 0.3333, 0.0, 0.3343], ["H", 0.1667, 0.1667, 0.3343], ["H", 0.3333, 0.5, 0.3343], ["H", 0.5, 0.8333, 0.3343], ["H", 0.5, 0.3333, 0.3343], ["H", 0.6667, 0.6667, 0.3343], ["H", 0.8333, 0.0, 0.3343], ["H", 0.6667, 0.1667, 0.3343], ["H", 0.8333, 0.5, 0.3343], ["H", 0.0, 0.8333, 0.3343], ["H", 0.0, 0.3333, 0.3343], ["Si", 0.0043, 0.5129, 0.0024], ["Si", 0.1717, 0.8332, 0.0003], ["Si", 0.0018, 0.9998, 0.9991], ["Si", 0.1615, 0.3323, 0.9997], ["Si", 0.3309, 0.6672, 0.999], ["Si", 0.335, 0.1636, 0.9995], ["Si", 0.5029, 0.499, 0.0002], ["Si", 0.6656, 0.8278, 0.999], ["Si", 0.5012, 0.0075, 0.9992], ["Si", 0.6814, 0.3386, 0.9988], ["Si", 0.8329, 0.665, 0.0011], ["Si", 0.8331, 0.1635, 0.0022], ["C", 0.1718, 0.6704, 0.0156], ["C", 0.3346, 0.0006, 0.0141], ["C", 0.1686, 0.1679, 0.0123], ["C", 0.333, 0.4986, 0.0116], ["C", 0.5011, 0.8364, 0.0112], ["C", 0.5048, 0.3316, 0.0115], ["C", 0.6661, 0.6657, 0.0152], ["C", 0.8341, 0.9976, 0.013], ["C", 0.6696, 0.1674, 0.0138], ["C", 0.8344, 0.5025, 0.0151], ["C", 0.0023, 0.8337, 0.0123], ["C", 0.9981, 0.3356, 0.0135], ["Si", 0.1678, 0.6676, 0.0546], ["Si", 0.3336, 0.9996, 0.0539], ["Si", 0.1672, 0.1668, 0.0533], ["Si", 0.3332, 0.4997, 0.0531], ["Si", 0.5, 0.834, 0.0528], ["Si", 0.5015, 0.3329, 0.053], ["Si", 0.6664, 0.6666, 0.0544], ["Si", 0.8331, 0.9988, 0.0536], ["Si", 0.6669, 0.1667, 0.054], ["Si", 0.8326, 0.5, 0.0545], ["Si", 0.0003, 0.8333, 0.0533], ["Si", 0.9994, 0.3337, 0.054], ["C", 0.1667, 0.5, 0.0672], ["C", 0.3333, 0.8333, 0.0672], ["C", 0.1667, 1.0, 0.0672], ["C", 0.3333, 0.3333, 0.0672], ["C", 0.5, 0.6667, 0.0672], ["C", 0.5, 0.1667, 0.0672], ["C", 0.6667, 0.5, 0.0672], ["C", 0.8333, 0.8333, 0.0672], ["C", 0.6667, 1.0, 0.0672], ["C", 0.8333, 0.3333, 0.0672], ["C", 0.0, 0.6667, 0.0672], ["C", 0.0, 0.1667, 0.0672], ["Si", 0.1667, 0.5, 0.1077], ["Si", 0.3333, 0.8333, 0.1077], ["Si", 0.1667, 1.0, 0.1077], ["Si", 0.3333, 0.3333, 0.1077], ["Si", 0.5, 0.6667, 0.1077], ["Si", 0.5, 0.1667, 0.1077], ["Si", 0.6667, 0.5, 0.1077], ["Si", 0.8333, 0.8333, 0.1077], ["Si", 0.6667, 1.0, 0.1077], ["Si", 0.8333, 0.3333, 0.1077], ["Si", 0.0, 0.6667, 0.1077], ["Si", 0.0, 0.1667, 0.1077], ["C", 0.1667, 0.6667, 0.1212], ["C", 0.3333, 0.0, 0.1212], ["C", 0.1667, 0.1667, 0.1212], ["C", 0.3333, 0.5, 0.1212], ["C", 0.5, 0.8333, 0.1212], ["C", 0.5, 0.3333, 0.1212], ["C", 0.6667, 0.6667, 0.1212], ["C", 0.8333, 0.0, 0.1212], ["C", 0.6667, 0.1667, 0.1212], ["C", 0.8333, 0.5, 0.1212], ["C", 0.0, 0.8333, 0.1212], ["C", 0.0, 0.3333, 0.1212], ["Si", 0.1667, 0.6667, 0.1616], ["Si", 0.3333, 0.0, 0.1616], ["Si", 0.1667, 0.1667, 0.1616], ["Si", 0.3333, 0.5, 0.1616], ["Si", 0.5, 0.8333, 0.1616], ["Si", 0.5, 0.3333, 0.1616], ["Si", 0.6667, 0.6667, 0.1616], ["Si", 0.8333, 0.0, 0.1616], ["Si", 0.6667, 0.1667, 0.1616], ["Si", 0.8333, 0.5, 0.1616], ["Si", 0.0, 0.8333, 0.1616], ["Si", 0.0, 0.3333, 0.1616], ["C", 1.0, 0.5, 0.1749], ["C", 0.1667, 0.8333, 0.1749], ["C", 0.0, 0.0, 0.1749], ["C", 0.1667, 0.3333, 0.1749], ["C", 0.3333, 0.6667, 0.1749], ["C", 0.3333, 0.1667, 0.1749], ["C", 0.5, 0.5, 0.1749], ["C", 0.6667, 0.8333, 0.1749], ["C", 0.5, 1.0, 0.1749], ["C", 0.6667, 0.3333, 0.1749], ["C", 0.8333, 0.6667, 0.1749], ["C", 0.8333, 0.1667, 0.1749], ["Si", 1.0, 0.5, 0.2154], ["Si", 0.1667, 0.8333, 0.2154], ["Si", 0.0, 0.0, 0.2154], ["Si", 0.1667, 0.3333, 0.2154], ["Si", 0.3333, 0.6667, 0.2154], ["Si", 0.3333, 0.1667, 0.2154], ["Si", 0.5, 0.5, 0.2154], ["Si", 0.6667, 0.8333, 0.2154], ["Si", 0.5, 1.0, 0.2154], ["Si", 0.6667, 0.3333, 0.2154], ["Si", 0.8333, 0.6667, 0.2154], ["Si", 0.8333, 0.1667, 0.2154], ["C", 0.1667, 0.6667, 0.2289], ["C", 0.3333, 0.0, 0.2289], ["C", 0.1667, 0.1667, 0.2289], ["C", 0.3333, 0.5, 0.2289], ["C", 0.5, 0.8333, 0.2289], ["C", 0.5, 0.3333, 0.2289], ["C", 0.6667, 0.6667, 0.2289], ["C", 0.8333, 0.0, 0.2289], ["C", 0.6667, 0.1667, 0.2289], ["C", 0.8333, 0.5, 0.2289], ["C", 0.0, 0.8333, 0.2289], ["C", 0.0, 0.3333, 0.2289], ["H", 0.1667, 0.6667, 0.2518], ["H", 0.3333, 0.0, 0.2518], ["H", 0.1667, 0.1667, 0.2518], ["H", 0.3333, 0.5, 0.2518], ["H", 0.5, 0.8333, 0.2518], ["H", 0.5, 0.3333, 0.2518], ["H", 0.6667, 0.6667, 0.2518], ["H", 0.8333, 0.0, 0.2518], ["H", 0.6667, 0.1667, 0.2518], ["H", 0.8333, 0.5, 0.2518], ["H", 0.0, 0.8333, 0.2518], ["H", 0.0, 0.3333, 0.2518], ["B", 0.3469, 0.6234, 0.7453], ["Si", 0.2572, 0.7645, 0.773], ["B", 0.6695, 0.6489, 0.9631], ["N", 0.2149, 0.7823, 0.8058], ["N", 0.047, 0.1243, 0.6876], ["O", 0.1089, 0.8189, 0.708], ["O", 0.3414, 0.0812, 0.7081], ["O", 0.6718, 0.6036, 0.8127], ["O", 0.0077, 0.7724, 0.7535], ["O", 0.9417, 0.3689, 0.9327], ["N", 0.9956, 0.1519, 0.9179], ["N", 0.536, 0.5002, 0.6211], ["N", 0.4067, 0.1758, 0.7565], ["B", 0.104, 0.4919, 0.743], ["B", 0.3327, 0.1607, 0.7307], ["B", 0.2138, 0.2088, 0.8778], ["Si", 0.6554, 0.6155, 0.847], ["N", 0.1023, 0.6103, 0.7582], ["O", 0.0376, 0.3879, 0.6667], ["O", 0.5364, 0.9536, 0.7001], ["Si", 0.3527, 0.5137, 0.8781], ["N", 0.5006, 0.6992, 0.6671], ["Si", 0.7188, 0.5734, 0.7823], ["Si", 0.5832, 0.9463, 0.7912], ["B", 0.7021, 0.8467, 0.9348], ["O", 0.7977, 0.6479, 0.9664], ["O", 0.3631, 0.0454, 0.9211], ["O", 0.9313, 0.9695, 0.7761], ["B", 0.2852, 0.3688, 0.7452], ["O", 0.8277, 0.8656, 0.9222], ["O", 0.7091, 0.9941, 0.8715], ["O", 0.5145, 0.1397, 0.6682], ["O", 0.4179, 0.6008, 0.9085], ["O", 0.6593, 0.3053, 0.6208], ["B", 0.9896, 0.754, 0.7249], ["B", 0.7893, 0.258, 0.8932], ["Si", 0.4291, 0.7815, 0.6915], ["O", 0.1053, 0.1157, 0.8143], ["O", 0.7369, 0.7841, 0.8553], ["O", 0.5841, 0.5748, 0.7122], ["O", 0.4845, 0.5466, 0.8561], ["B", 0.4694, 0.7446, 0.9069], ["N", 0.5995, 0.8651, 0.9193], ["O", 0.9042, 0.2532, 0.8812], ["N", 0.8798, 0.0358, 0.8261], ["O", 0.491, 0.0215, 0.6197], ["B", 0.2194, 0.7847, 0.8331], ["O", 0.8252, 0.9343, 0.7227], ["N", 0.7419, 0.3416, 0.9628], ["O", 0.0025, 0.0105, 0.9645], ["O", 0.3143, 0.9147, 0.7549], ["B", 0.0598, 0.6566, 0.6366], ["Si", 0.8729, 0.0486, 0.6965], ["O", 0.1314, 0.7851, 0.6206], ["N", 0.2307, 0.4704, 0.745], ["N", 0.0237, 0.6713, 0.6656], ["N", 0.2995, 0.8285, 0.6793], ["O", 0.2099, 0.7811, 0.8606], ["O", 0.9708, 0.5544, 0.8704], ["N", 0.5125, 0.0555, 0.9627], ["O", 0.9968, 0.4156, 0.723], ["N", 0.3807, 0.2181, 0.6258], ["Si", 0.8121, 0.9817, 0.6351], ["O", 0.81, 0.6503, 0.6179], ["O", 0.8731, 0.5719, 0.7832], ["N", 0.5785, 0.8603, 0.8198], ["O", 0.4235, 0.4005, 0.6662], ["O", 0.814, 0.123, 0.6207], ["Si", 0.7171, 0.9153, 0.8411], ["Si", 0.6781, 0.1706, 0.9481], ["Si", 0.9199, 0.3479, 0.6932], ["Si", 0.9884, 0.9935, 0.9297], ["O", 0.741, 0.5434, 0.8623], ["O", 0.828, 0.1745, 0.6975], ["B", 0.4712, 0.3244, 0.766], ["Si", 0.9871, 0.2538, 0.9439], ["Si", 0.1697, 0.6787, 0.9488], ["O", 0.3011, 0.6607, 0.9649], ["O", 0.748, 0.3525, 0.8846], ["N", 0.6706, 0.7871, 0.9637], ["B", 0.5016, 0.7294, 0.6374], ["O", 0.8233, 0.1488, 0.9645], ["N", 0.8469, 0.6563, 0.7128], ["O", 0.6993, 0.1605, 0.9147], ["O", 0.9464, 0.9716, 0.621], ["O", 0.384, 0.6874, 0.6206], ["O", 0.1115, 0.9653, 0.9175], ["B", 0.2491, 0.0427, 0.9065], ["N", 0.0301, 0.5183, 0.6234], ["O", 0.6734, 0.9306, 0.7646], ["B", 0.6846, 0.5757, 0.6333], ["Si", 0.8474, 0.579, 0.6806], ["N", 0.2561, 0.2451, 0.7261], ["B", 0.7173, 0.64, 0.7268], ["B", 0.0649, 0.4177, 0.6387], ["O", 0.1244, 0.3175, 0.9651], ["B", 0.4243, 0.0506, 0.7663], ["N", 0.7028, 0.5793, 0.663], ["B", 0.4361, 0.3688, 0.6384], ["B", 0.9655, 0.0325, 0.8023], ["B", 0.1428, 0.7724, 0.6837], ["B", 0.602, 0.9126, 0.8895], ["O", 0.2926, 0.3465, 0.887], ["O", 0.6122, 0.4051, 0.7734], ["N", 0.722, 0.6932, 0.7559], ["N", 0.0077, 0.552, 0.9669], ["O", 0.539, 0.5213, 0.9657], ["B", 0.1512, 0.188, 0.7056], ["O", 0.8142, 0.412, 0.6841], ["O", 0.6506, 0.8314, 0.6211], ["Si", 0.1406, 0.6315, 0.881], ["N", 0.5288, 0.06, 0.7846], ["Si", 0.4201, 0.008, 0.6913], ["Si", 0.786, 0.8796, 0.7564], ["Si", 0.511, 0.169, 0.6353], ["B", 0.8928, 0.4312, 0.9532], ["B", 0.9797, 0.1845, 0.8876], ["N", 0.1686, 0.675, 0.9148], ["O", 0.7841, 0.9528, 0.6678], ["O", 0.3973, 0.6781, 0.7182], ["B", 0.8242, 0.4873, 0.8717], ["O", 0.273, 0.1212, 0.8823], ["N", 0.0668, 0.159, 0.867], ["B", 0.0229, 0.1111, 0.8385], ["O", 0.1373, 0.358, 0.6231], ["O", 0.3325, 0.1398, 0.9647], ["O", 0.4594, 0.8142, 0.8822], ["O", 0.396, 0.4, 0.7637], ["O", 0.2198, 0.54, 0.8688], ["Si", 0.549, 0.5662, 0.6785], ["B", 0.9883, 0.6443, 0.7658], ["O", 0.3793, 0.7126, 0.7681], ["O", 0.1917, 0.829, 0.9658], ["B", 0.3924, 0.0711, 0.9493]]}, "definitions": "The barrier for holes is the channel's valence edge less the insulator's, and that for electrons is the insulator's conduction edge less the channel's. By our own rule, the glass's valence edge passes over one filled level for every 20 anions, which in oxides usually puts it 0.2 to 0.7 eV under the highest, and with nitrogen can put it further. Its conduction edge passes over up to as many empty levels that are spread over fewer than ten atoms.", "run_times": ["r²SCAN and HSE06 on the channel's crystal (8 atoms): 8 s on 16 vCPUs (Intel Xeon).", "melt, quench and vibrations of the glass with PET-MAD, 6 runs (129 atoms): 2,618 to 5,615 s each on 4 vCPUs (AMD EPYC).", "r²SCAN relaxation of the glass in the DFT code, 6 runs (129 atoms): 189 to 441 s each on 16 vCPUs (AMD EPYC, Intel Xeon).", "levels of the glass in the DFT code, once with HSE06 and twice with dielectric-dependent PBE0, 6 runs (129 atoms): 208 to 407 s each on 16 vCPUs (AMD EPYC).", "melt and quench of the insulator on the channel with PET-MAD, 10 runs (302 atoms): 709 to 1,896 s each on 16 vCPUs (AMD EPYC, Intel Xeon).", "r²SCAN relaxation of the stack in the DFT code, 10 runs (398 atoms): 198 to 577 s each on 16 vCPUs (AMD EPYC, Intel Xeon)."]}